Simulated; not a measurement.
{"formula": "NaCl·2H2O", "space_group": "P2_1/c", "property": "Raman spectrum", "method": {"name": "harmonic modes at Γ, from force constants by displacements in r²SCAN+rVV10, and Born charges and Raman tensors by perturbation theory in r²SCAN, with Placzek's formula for a powder's areas at 532 nm and 300 K, off resonance", "program": "The DFT code, with our own scripts for the modes, their symmetries and their areas", "known_error": "In our tests on 40 insulators, half of 110 measured Raman lines were met within 1.4%, and nine in ten within 7%; the line of largest area was the one that is measured strongest in 8 of 10 crystals (whose spectra we took from memory), and no efficiency was set against a measured one."}, "notes": ["Strongest means of largest area. Widths aren't calculated, and a narrow line may stand taller.", "Only a few kinds of bond are examined in naming a mode's motion, so it may also stretch others.", "The remaining notes are on the crystal's structure and ground state.", "The gap in r²SCAN+rVV10 is typically 20 to 30% too narrow, by our tests."], "values": {"lines_allowed_by_symmetry": 48, "strongest_line_cm-1": 3530, "strongest_line_percent_of_area": 24, "strongest_line_efficiency_1e-9_per_cm_per_sr": 59, "total_efficiency_1e-9_per_cm_per_sr": 250, "lines": [{"frequency_cm-1": 59, "symmetry": "Ag", "area_percent_of_strongest": 3, "kinetic_energy_and_motion": "Cl 41%, O 36%, Na 20%"}, {"frequency_cm-1": 77, "symmetry": "Bg", "area_percent_of_strongest": 2, "kinetic_energy_and_motion": "Cl 77%, O 17%"}, {"frequency_cm-1": 86, "symmetry": "Ag", "area_percent_of_strongest": 4, "kinetic_energy_and_motion": "Cl 40%, Na 37%, O 21%"}, {"frequency_cm-1": 89, "symmetry": "Bg", "area_percent_of_strongest": 1, "kinetic_energy_and_motion": "Na 39%, O 29%, Cl 26%"}, {"frequency_cm-1": 89, "symmetry": "Ag", "area_percent_of_strongest": 7, "kinetic_energy_and_motion": "Cl 46%, O 28%, Na 21%"}, {"frequency_cm-1": 116, "symmetry": "Bg", "area_percent_of_strongest": 4, "kinetic_energy_and_motion": "Cl 46%, O 43%"}, {"frequency_cm-1": 117, "symmetry": "Ag", "area_percent_of_strongest": 5, "kinetic_energy_and_motion": "Cl 48%, O 33%"}, {"frequency_cm-1": 129, "symmetry": "Bg", "area_percent_of_strongest": 3, "kinetic_energy_and_motion": "Na 36%, Cl 30%, O 30%"}, {"frequency_cm-1": 140, "symmetry": "Bg", "area_percent_of_strongest": "<1", "kinetic_energy_and_motion": "O 52%, Cl 37%; shifts H₂O groups"}, {"frequency_cm-1": 143, "symmetry": "Ag", "area_percent_of_strongest": 3, "kinetic_energy_and_motion": "O 41%, Cl 34%, Na 19%"}, {"frequency_cm-1": 152, "symmetry": "Ag", "area_percent_of_strongest": 2, "kinetic_energy_and_motion": "O 58%, Cl 29%; shifts H₂O groups"}, {"frequency_cm-1": 164, "symmetry": "Bg", "area_percent_of_strongest": 1, "kinetic_energy_and_motion": "Na 39%, O 33%, Cl 24%"}, {"frequency_cm-1": 167, "symmetry": "Ag", "area_percent_of_strongest": 2, "kinetic_energy_and_motion": "O 54%, Na 29%; shifts H₂O groups"}, {"frequency_cm-1": 170, "symmetry": "Bg", "area_percent_of_strongest": 2, "kinetic_energy_and_motion": "O 70%; shifts H₂O groups"}, {"frequency_cm-1": 189, "symmetry": "Ag", "area_percent_of_strongest": 2, "kinetic_energy_and_motion": "O 56%, Na 18%, Cl 17%; shifts H₂O groups"}, {"frequency_cm-1": 195, "symmetry": "Bg", "area_percent_of_strongest": 1, "kinetic_energy_and_motion": "O 62%, Cl 20%; shifts H₂O groups"}, {"frequency_cm-1": 214, "symmetry": "Ag", "area_percent_of_strongest": "<1", "kinetic_energy_and_motion": "Na 48%, O 38%"}, {"frequency_cm-1": 216, "symmetry": "Bg", "area_percent_of_strongest": 3, "kinetic_energy_and_motion": "Na 49%, O 38%"}, {"frequency_cm-1": 223, "symmetry": "Bg", "area_percent_of_strongest": "<1", "kinetic_energy_and_motion": "O 51%, Na 36%"}, {"frequency_cm-1": 234, "symmetry": "Ag", "area_percent_of_strongest": 1, "kinetic_energy_and_motion": "O 54%, Na 25%, Cl 16%; shifts H₂O groups"}, {"frequency_cm-1": 262, "symmetry": "Bg", "area_percent_of_strongest": 1, "kinetic_energy_and_motion": "O 67%, Na 20%; shifts H₂O groups"}, {"frequency_cm-1": 264, "symmetry": "Ag", "area_percent_of_strongest": 3, "kinetic_energy_and_motion": "O 64%, Na 23%; shifts H₂O groups"}, {"frequency_cm-1": 288, "symmetry": "Ag", "area_percent_of_strongest": 3, "kinetic_energy_and_motion": "O 55%, Na 36%; shifts H₂O groups"}, {"frequency_cm-1": 294, "symmetry": "Bg", "area_percent_of_strongest": "<1", "kinetic_energy_and_motion": "O 45%, Na 40%"}, {"frequency_cm-1": 428, "symmetry": "Ag", "area_percent_of_strongest": 24, "kinetic_energy_and_motion": "H 95%; turns H₂O groups"}, {"frequency_cm-1": 454, "symmetry": "Bg", "area_percent_of_strongest": "<1", "kinetic_energy_and_motion": "H 90%; turns H₂O groups"}, {"frequency_cm-1": 454, "symmetry": "Ag", "area_percent_of_strongest": 9, "kinetic_energy_and_motion": "H 95%; turns H₂O groups"}, {"frequency_cm-1": 477, "symmetry": "Bg", "area_percent_of_strongest": 4, "kinetic_energy_and_motion": "H 95%; turns H₂O groups"}, {"frequency_cm-1": 521, "symmetry": "Ag", "area_percent_of_strongest": 4, "kinetic_energy_and_motion": "H 93%; turns H₂O groups"}, {"frequency_cm-1": 539, "symmetry": "Bg", "area_percent_of_strongest": 3, "kinetic_energy_and_motion": "H 92%; turns H₂O groups"}, {"frequency_cm-1": 574, "symmetry": "Ag", "area_percent_of_strongest": 3, "kinetic_energy_and_motion": "H 93%; turns H₂O groups"}, {"frequency_cm-1": 589, "symmetry": "Ag", "area_percent_of_strongest": "<1", "kinetic_energy_and_motion": "H 98%; turns H₂O groups"}, {"frequency_cm-1": 595, "symmetry": "Bg", "area_percent_of_strongest": "<1", "kinetic_energy_and_motion": "H 98%; turns H₂O groups"}, {"frequency_cm-1": 602, "symmetry": "Bg", "area_percent_of_strongest": 3, "kinetic_energy_and_motion": "H 95%; turns H₂O groups"}, {"frequency_cm-1": 660, "symmetry": "Ag", "area_percent_of_strongest": 2, "kinetic_energy_and_motion": "H 95%; turns H₂O groups"}, {"frequency_cm-1": 677, "symmetry": "Bg", "area_percent_of_strongest": 5, "kinetic_energy_and_motion": "H 93%; turns H₂O groups"}, {"frequency_cm-1": 1651, "symmetry": "Ag", "area_percent_of_strongest": 1, "kinetic_energy_and_motion": "H 93%; bends H₂O groups"}, {"frequency_cm-1": 1655, "symmetry": "Bg", "area_percent_of_strongest": 1, "kinetic_energy_and_motion": "H 93%; bends H₂O groups"}, {"frequency_cm-1": 1673, "symmetry": "Ag", "area_percent_of_strongest": 2, "kinetic_energy_and_motion": "H 94%; bends H₂O groups"}, {"frequency_cm-1": 1675, "symmetry": "Bg", "area_percent_of_strongest": 2, "kinetic_energy_and_motion": "H 94%; bends H₂O groups"}, {"frequency_cm-1": 3504, "symmetry": "Ag", "area_percent_of_strongest": 37, "kinetic_energy_and_motion": "H 95%; stretches O–H"}, {"frequency_cm-1": 3506, "symmetry": "Bg", "area_percent_of_strongest": 34, "kinetic_energy_and_motion": "H 95%; stretches O–H"}, {"frequency_cm-1": 3530, "symmetry": "Ag", "area_percent_of_strongest": 100, "kinetic_energy_and_motion": "H 95%; stretches O–H"}, {"frequency_cm-1": 3532, "symmetry": "Bg", "area_percent_of_strongest": 1, "kinetic_energy_and_motion": "H 95%; stretches O–H"}, {"frequency_cm-1": 3548, "symmetry": "Ag", "area_percent_of_strongest": 53, "kinetic_energy_and_motion": "H 93%; stretches O–H antisymmetrically"}, {"frequency_cm-1": 3550, "symmetry": "Bg", "area_percent_of_strongest": 12, "kinetic_energy_and_motion": "H 93%; stretches O–H"}, {"frequency_cm-1": 3656, "symmetry": "Bg", "area_percent_of_strongest": 2, "kinetic_energy_and_motion": "H 94%; stretches O–H"}, {"frequency_cm-1": 3657, "symmetry": "Ag", "area_percent_of_strongest": 61, "kinetic_energy_and_motion": "H 94%; stretches O–H"}], "optical_modes_by_where_symmetry_allows_them": {"Raman": "24Ag + 24Bg", "infrared": "23Au + 22Bu"}, "mean_electronic_permittivity": 2.21}, "structure": {"cell": {"a": 6.281, "b": 10.021, "c": 6.423, "beta": 115.24}, "sites": [["Na", "4e", 0.0183, 0.1692, 0.4535], ["O", "4e", 0.2156, 0.6785, 0.8296], ["O", "4e", 0.2319, 0.0101, 0.7345], ["H", "4e", 0.2248, 0.5874, 0.7798], ["H", "4e", 0.2527, 0.0418, 0.8856], ["H", "4e", 0.3744, 0.6955, 0.9451], ["H", "4e", 0.386, 0.5212, 0.2536], ["Cl", "4e", 0.2904, 0.122, 0.2159]], "relaxed_in": "r²SCAN+rVV10", "starting_structure": "a measured one from the Crystallography Open Database"}, "ground_state": {"method": "r²SCAN+rVV10", "program": "dft", "energy_above_hull_meV_per_atom": 6, "magnetic_order": "none"}, "notes_on_the_results": {"notes": ["In the vibration at 3530 cm⁻¹, with the largest move of an atom taken as 0.1 Å, the first-order changes of length include 0.00 to +0.11 Å for O–H (0.97 to 0.98 Å long).", "For the three strongest lines, the sites with at least 15% of the kinetic energy are: H2 (50%) and H1 (41%) in the Ag line at 3530 cm⁻¹; H3 (93%) in the Ag line at 3657 cm⁻¹; H4 (78%) in the Ag line at 3548 cm⁻¹. An element's sites are numbered in the structure's order.", "A separate calculation of its harmonic spectrum, by frozen waves, found no imaginary mode at its own wavevectors."]}, "run_times": {"this_property": ["r²SCAN+rVV10 finite-difference Γ-point phonons with their ground state (32 atoms, 32 k-points): 4.5 min on 16 vCPUs (Intel Xeon).", "r²SCAN DFPT permittivity and Born charges with their ground state (32 atoms, 32 k-points, further k-points of its own for the field's response): 18 s on 16 vCPUs (AMD EPYC).", "r²SCAN DFPT Raman tensors and χ⁽²⁾ with their ground state (32 atoms, 18 k-points, 48-point k-mesh for the density and further k-points of its own for the field's response): 53 s on 16 vCPUs (Intel Xeon).", "Together these used 92 vCPU-minutes."]}}